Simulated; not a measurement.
{"formula": "LaIrCN", "space_group": "P4/nmm", "property": "optical response and colour of a metal", "method": {"name": "r²SCAN", "program": "dft", "known_error": "In our tests on 21 metals, its reflectance near 633 nm missed the measured one by 4 percentage points in the median, but by 19 to 28 in copper, TiN and AuAl₂, and in an earlier test by 38 in VN."}, "notes": ["The spectrum is that of independent particles, without local fields or spin–orbit coupling. The free electrons' damping isn't calculated, but taken as 0.1 eV. The transitions between bands are smeared by 0.1 eV, and their lifetimes, which would smooth peaks and dips, are left out.", "A reflectance is a flat surface's at normal incidence, and the colour is that of its mirror reflection in daylight. They and ε are means over polarisations. The film is free-standing and has that mean ε, and the sunlight is AM1.5G. The sphere is far smaller than the wavelength, and a value for a range is a mean over photon energy.", "r²SCAN misplaces the f levels of La, so the transitions from or to them are unreliable.", "The lowest plasmon is taken as the first energy at which ε₁ rises through zero with an ε₂ under 2, or under 5 if that zero is sharp."], "structure": {"origin_choice": 2, "cell": {"a": 3.811, "c": 7.603}, "sites": [["La", "2c", 0.25, 0.25, 0.3279], ["Ir", "2a", 0.75, 0.25, 0], ["C", "2c", 0.25, 0.25, 0.8459], ["N", "2c", 0.25, 0.25, 0.6647]], "relaxed_in": "r²SCAN", "starting_structure": "a guess, made by putting other elements into a known structure and scaling its cell"}, "values": {"unscreened_plasma_energy_of_free_electrons_eV": 4.42, "least_unscreened_plasma_energy_over_polarisations_eV": 4.24, "polarisation_of_plasmon_and_onset": "none, as they are those of the mean ε", "lowest_plasmon_eV": null, "interband_onset_eV": null, "reflectance_percent": {"450 nm": 41, "550 nm": 33, "633 nm": 28, "650 nm": 27}, "permittivity_at_633_nm": {"ε1": 8.5, "ε2": 4.6}, "interband_ε2": {"0.5 eV": 4.6, "0.75 eV": 4.9, "1 eV": 5.5, "1.25 eV": 4.7, "1.5 eV": 4.3, "2 eV": 4.4, "3 eV": 15, "5 eV": 10}, "colour_CIELAB": {"L*": 64, "a*": -1, "b*": -10, "C*": 10}, "sunlight_absorbed_by_an_opaque_piece_percent": 60, "daylight_through_a_10_nm_film_percent": 49, "width_of_hyperbolic_range_eV": 0.0, "absorption_of_a_small_sphere_in_water_um2_per_um3": {"400 to 700 nm": 7.5, "700 to 1350 nm": 12}, "mean_interband_ε2_from_800_to_2500_nm": 4.8}, "ground_state": {"method": "r²SCAN", "program": "dft", "energy_above_hull_meV_per_atom": 192, "magnetic_order": "none"}, "notes_on_the_results": {"notes": ["The free electrons' plasma energy is 4.42 eV (4.5 across c and 4.2 along c). The mean ε₁ first rises through zero at 1.22 eV, but with an ε₂ of 5.8 that is too damped to count as a plasmon. The mean ε has no plasmon up to 24 eV. By axis, the lowest plasmons are: 1.20 eV across c and none under 8 eV (a zero at 1.41 eV is too damped) along c.", "Up to 8 eV, the mean ε₂ of the transitions between bands has local peaks of 5.7 at 0.9 eV and 15 at 3.1 eV. It is already over 1 at 0.3 eV, the lowest energy that is looked at, so no onset is given.", "At 633 nm, depending on the polarisation, it reflects 29% across c and 26% along c, a contrast of 2 points by the unrounded values.", "Between 0.5 and 5 eV, a small sphere of it in water absorbs with its most prominent peak at 1.10 eV, where its cross-section for each volume is 28 μm² per μm³ and ε is −3.2 + 3.1i for the polarisation that absorbs most. By 5 eV that cross-section has risen further, to 39. The sphere's plasmon needs ε₁ near −3.5 and a small ε₂.", "From 5.00 eV to 5.80 eV, ε₁ is negative for one polarisation and positive for another, and that is the widest of several such stretches. But to count as hyperbolic it has to be larger in size than ε₂ in both, and no such range is 0.05 eV wide. Within that stretch it comes nearest at 5.32 eV, where ε is 2.7 + 9.1i across c and −2.0 + 9.0i along c."]}, "run_times": {"this_property": ["r²SCAN single point with independent-particle optics (8 atoms, 512 k-points, 108 bands, k·p interpolation between the k-points): 77 s on 4 vCPUs (AMD EPYC)."]}}